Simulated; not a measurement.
{"material": "amorphous Al₆₀Si₂₁B₁₉ oxynitride with 12% N", "family": "silicate glasses and oxynitrides", "design": {"base": "Al", "second": "Si", "second_percent": 21, "third": "B", "third_percent": 19, "fourth": null, "fourth_percent": 0, "nitrogen": 12}, "nominal_atomic_percent": {"Al": 23.86, "B": 7.56, "N": 7.23, "O": 53.0, "Si": 8.35}, "method": "One cell of this glass, which learned potentials quenched from the melt and DFT then relaxed. One cell's values scatter about the glass's. Springs kept the hot anions from pairing. So fast a quench leaves more disorder than a real glass has, and the composition may really crystallise or unmix. VASP then calculated the cells in r²SCAN+rVV10 at one k-point, without spin. A cell counts as relaxed if no force is over 0.15 eV/Å. A learned potential proposes how the ions follow a strain or a field, and directions in which it slides are pinned. That can leave one cell's modulus a fifth too high. The moduli are Voigt's averages, an upper bound. Neighbours are counted within 1.32 times the cation's usual distance to its three nearest anions, and their means are over the cations. The mean bond length averages each kind of bond's median. The formation energy is from the elements' crystals and molecules, whose runs had their own cutoff and k-meshes, with no correction. The electrons' responses are plain r²SCAN's. The spectrum is of independent electrons on a finer mesh, with the empty bands raised by HSE06's shift. Tauc's line is fitted where α is 30,000 to 200,000 per cm, and no gap is given where it ends well below the cells' lowest transitions. The index is at 633 nm, from ε∞ in a finite field, with that spectrum's dispersion.", "check_against_measurements": {"summary": "Against measurements on dense films and bulk glasses of oxides and oxynitrides, this method's mean error, and its root-mean-square error in a change, were: density 1% low and 5% (45 cases); Young's modulus 18% low and 21% (29 cases); index 1% high and 3% (34 cases); dielectric constant κ 3% low and 37% (76 cases); Tauc gap 13% low and 23% (31 cases, and 1 with no value). Over amorphous materials of all sorts, they were 1% high and 2% for 50 bond lengths, and 1% high and 13% for 53 coordination numbers. No formation energy or thermal conductivity was compared.", "properties": {"density": {"bar": "met", "least_change_taken_as_resolved": "12%"}, "Young's modulus": {"bar": "missed, with an error in a change of 21% (23% among films), against a bar of 11% and 64% for predicting no change", "least_change_taken_as_resolved": "26%"}, "refractive index": {"bar": "missed, with an error in a change of 4.1% among films, against a bar of 3.5% and 19% for predicting no change", "least_change_taken_as_resolved": "7%"}, "dielectric constant κ": {"bar": "missed, with an error in a change of 37% (45% among films), against a bar of 15% and 90% for predicting no change", "least_change_taken_as_resolved": "57%"}, "Tauc gap": {"bar": "missed, with an error in a change of 23%, against a bar of 9% and 39% for predicting no change", "least_change_taken_as_resolved": "26%"}, "mean bond length": {"bar": "missed, with an error in a change of 2.7% among films, against a bar of 2% and 22% for predicting no change", "least_change_taken_as_resolved": "4%"}, "mean coordination number": {"bar": "missed, with an error in a change of 13% (15% among films), against a bar of 10% and 69% for predicting no change", "least_change_taken_as_resolved": "17%"}}}, "atoms_in_the_cell": {"Al": 23, "B": 8, "N": 7, "O": 52, "Si": 8}, "density_g_per_cm3": 2.66, "youngs_modulus_gpa": 105.727, "mean_coordination": 4.051, "mean_bond_length_angstrom": 1.716, "formation_energy_ev_per_atom": -2.756, "static_dielectric_constant": 6.373, "refractive_index": 1.625, "tauc_gap_ev": 6.244, "bulk_modulus_gpa": 66.851, "shear_modulus_gpa": 42.755, "electronic_dielectric_constant": 2.602, "hse06_gap_between_levels_at_gamma_ev": 4.829, "failures": [], "structure_from_the_learned_potential": {"cubic_cell_side_angstrom": 10.521, "positions_angstrom": {"Al": [[0.026, 7.653, 10.159], [1.596, 0.892, 2.762], [3.919, 9.774, 7.737], [0.051, 3.437, 6.423], [5.179, 7.573, 1.222], [5.732, 2.331, 5.428], [6.391, 10.414, 1.138], [2.356, 3.444, 1.384], [1.549, 2.56, 9.306], [3.497, 0.154, 4.587], [6.751, 5.123, 6.876], [4.068, 1.147, 10.167], [0.821, 6.172, 2.468], [6.008, 8.492, 8.952], [3.655, 6.322, 8.09], [6.845, 0.594, 8.308], [1.006, 10.208, 10.206], [3.052, 2.943, 6.155], [10.145, 3.548, 2.863], [10.238, 9.129, 1.728], [5.74, 5.286, 9.925], [9.611, 1.571, 8.411], [1.395, 0.505, 6.057]], "B": [[0.162, 5.367, 5.051], [4.335, 5.191, 5.676], [4.186, 1.696, 2.15], [5.419, 6.134, 3.706], [4.394, 2.599, 8.046], [3.597, 5.646, 2.255], [8.348, 7.26, 7.488], [7.795, 2.51, 6.395]], "N": [[9.781, 7.782, 7.672], [4.827, 6.192, 2.393], [0.108, 5.272, 6.477], [2.376, 5.239, 2.082], [3.114, 10.328, 9.432], [4.148, 8.057, 8.563], [10.431, 6.012, 9.442]], "O": [[0.472, 6.335, 4.155], [6.9, 1.478, 6.596], [4.96, 5.828, 6.755], [3.667, 8.252, 0.777], [8.534, 3.079, 2.649], [9.263, 9.093, 3.089], [3.116, 4.648, 5.729], [6.051, 7.023, 10.338], [4.904, 3.161, 6.918], [3.922, 2.989, 2.189], [4.037, 1.797, 5.144], [1.985, 6.619, 7.751], [0.361, 1.187, 9.666], [10.403, 4.05, 4.535], [8.623, 10.481, 8.072], [4.141, 5.208, 9.325], [10.244, 4.962, 1.681], [5.129, 5.077, 4.536], [7.829, 2.035, 9.084], [1.539, 8.477, 9.743], [7.074, 9.632, 4.448], [0.423, 10.42, 7.346], [0.373, 7.504, 1.453], [6.002, 8.904, 2.123], [5.012, 1.055, 1.167], [9.853, 9.253, 10.513], [1.598, 0.126, 4.348], [6.418, 9.968, 9.981], [3.004, 10.324, 6.37], [6.371, 1.97, 3.838], [9.101, 2.37, 6.654], [4.492, 9.285, 4.313], [8.014, 6.264, 6.64], [5.13, 1.861, 8.921], [9.024, 3.845, 10.239], [9.319, 9.428, 5.671], [1.071, 2.55, 2.431], [0.263, 2.985, 8.152], [1.189, 3.879, 10.49], [2.76, 2.184, 0.106], [3.389, 0.77, 2.815], [6.935, 4.634, 8.594], [7.172, 3.652, 5.892], [5.658, 9.944, 7.669], [6.416, 3.91, 0.295], [7.664, 0.733, 1.848], [7.41, 7.895, 8.192], [1.037, 10.312, 1.533], [8.861, 0.988, 4.121], [1.408, 2.286, 5.933], [6.143, 7.196, 4.151], [2.992, 2.625, 8.033]], "Si": [[5.902, 8.781, 3.818], [7.54, 3.521, 9.738], [0.387, 6.364, 7.746], [3.166, 8.664, 9.84], [10.33, 4.73, 10.511], [7.788, 1.753, 3.093], [9.633, 9.445, 7.245], [8.661, 9.909, 4.308]]}}, "structure_relaxed_by_dft": {"cubic_cell_side_angstrom": 10.514, "positions_angstrom": {"Al": [[0.001, 7.656, 10.138], [1.603, 0.89, 2.751], [3.911, 9.758, 7.734], [0.053, 3.431, 6.412], [5.179, 7.569, 1.222], [5.728, 2.32, 5.422], [6.392, 10.406, 1.135], [2.363, 3.452, 1.379], [1.553, 2.566, 9.299], [3.49, 0.147, 4.585], [6.757, 5.121, 6.864], [4.064, 1.139, 10.164], [0.813, 6.18, 2.466], [6.001, 8.487, 8.94], [3.657, 6.304, 8.088], [6.834, 0.592, 8.3], [1.021, 10.204, 10.183], [3.047, 2.937, 6.151], [10.146, 3.544, 2.864], [10.228, 9.136, 1.716], [5.745, 5.281, 9.921], [9.608, 1.579, 8.413], [1.388, 0.497, 6.055]], "B": [[0.149, 5.366, 5.056], [4.334, 5.183, 5.673], [4.205, 1.715, 2.158], [5.424, 6.125, 3.704], [4.395, 2.606, 8.046], [3.603, 5.64, 2.255], [8.35, 7.261, 7.487], [7.795, 2.501, 6.389]], "N": [[9.785, 7.785, 7.683], [4.839, 6.182, 2.387], [0.088, 5.269, 6.478], [2.373, 5.246, 2.082], [3.095, 10.312, 9.433], [4.142, 8.043, 8.558], [10.395, 6.006, 9.435]], "O": [[0.458, 6.332, 4.153], [6.892, 1.469, 6.585], [4.964, 5.818, 6.758], [3.662, 8.239, 0.779], [8.53, 3.089, 2.633], [9.265, 9.113, 3.089], [3.112, 4.64, 5.728], [6.054, 7.016, 10.328], [4.902, 3.159, 6.909], [3.932, 3.009, 2.178], [4.035, 1.783, 5.153], [1.986, 6.577, 7.755], [0.365, 1.197, 9.664], [10.389, 4.036, 4.54], [8.612, 10.484, 8.068], [4.15, 5.181, 9.314], [10.244, 4.954, 1.684], [5.128, 5.063, 4.533], [7.819, 2.033, 9.073], [1.527, 8.46, 9.727], [7.065, 9.636, 4.451], [0.428, 10.414, 7.359], [0.348, 7.503, 1.445], [6.005, 8.901, 2.122], [5.015, 1.053, 1.168], [9.845, 9.264, 10.496], [1.596, 0.132, 4.342], [6.403, 9.961, 9.973], [2.995, 10.304, 6.368], [6.35, 1.974, 3.818], [9.101, 2.36, 6.659], [4.48, 9.269, 4.304], [8.012, 6.269, 6.631], [5.128, 1.846, 8.912], [9.03, 3.824, 10.239], [9.315, 9.44, 5.678], [1.076, 2.55, 2.425], [0.267, 3.001, 8.15], [1.204, 3.888, 10.479], [2.764, 2.185, 0.105], [3.397, 0.789, 2.824], [6.943, 4.632, 8.584], [7.172, 3.648, 5.889], [5.647, 9.932, 7.662], [6.42, 3.909, 0.302], [7.669, 0.739, 1.836], [7.406, 7.899, 8.188], [1.051, 10.304, 1.519], [8.835, 1.009, 4.129], [1.406, 2.278, 5.932], [6.142, 7.191, 4.157], [2.987, 2.63, 8.029]], "Si": [[5.899, 8.772, 3.817], [7.544, 3.518, 9.734], [0.383, 6.348, 7.749], [3.155, 8.644, 9.833], [10.327, 4.726, 10.507], [7.774, 1.767, 3.079], [9.625, 9.442, 7.255], [8.652, 9.916, 4.315]]}}, "run_times": ["melt and quench on the learned potential PET-MAD-S 1.6 (with VASP's single points, to correct its pressure), 6 runs (98 to 101 atoms): 7,888 to 10,934 s each on 4 vCPUs (AMD EPYC).", "r²SCAN+rVV10 relaxation in VASP, 6 runs (98 to 101 atoms): 230 to 337 s each on 16 vCPUs (AMD EPYC, Intel Xeon).", "r²SCAN response to a field in VASP, 4 runs (98 to 101 atoms): 750 to 1,447 s each on 16 vCPUs (AMD EPYC).", "r²SCAN+rVV10 force constants in VASP, 4 runs (98 to 101 atoms): 556 to 1,083 s each on 16 vCPUs (AMD EPYC).", "r²SCAN+rVV10 elastic constants in VASP, 6 runs (98 to 101 atoms): 744 to 1,086 s each on 16 vCPUs (AMD EPYC, Intel Xeon).", "HSE06 levels in VASP, 4 runs (98 to 101 atoms): 122 to 211 s each on 16 vCPUs (AMD EPYC, Intel Xeon).", "r²SCAN optical spectrum in VASP, 4 runs (98 to 101 atoms): 415 to 794 s each on 16 vCPUs (AMD EPYC)."]}